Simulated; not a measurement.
{"formula": "MnTi2GeO6", "space_group": "R3", "property": "relaxed structure and formation energy", "method": {"name": "r²SCAN+U (U = 1.7 eV on Mn and 1.4 eV on Ti)", "program": "dft", "known_error": "On oxides and halides with a U in our tests, it missed measured formation enthalpies by 0.03 eV per atom and volumes by 1% on average. Its competing phases and elements may have used any of our builds. Put on one zero, their energies agreed within 0.13 meV per atom in nine of ten, but about one magnetic run in fifty ended in another state."}, "notes": ["A learned potential took the relaxation's first steps, and DFT finished it. No distortion of lower symmetry was looked for, except any that an order of spins or orbitals brings, so the crystal may be unstable against one.", "The hull is built from a list of measured and predicted phases of these elements, in the same method. Most of those were relaxed by a learned potential and then loosely by DFT, which in a few left the potential's cell as it was.", "The energies of the metals with a U, and of O₂, F₂ and Cl₂, each have a shift that is fitted to measured formation enthalpies.", "A label such as Ti1 counts that element's sites, in the structure's order.", "The formation energy is relative to Mn's fitted energy, Ti's fitted energy, diamond Ge and O₂'s fitted energy.", "Our list of phases has no other structure of this formula, so none was compared.", "Its gap is called direct or indirect in the zone of the magnetic cell, which is twice as large as the crystal's primitive cell and folds its bands.", "In our tests on oxides, the gap in r²SCAN with a U missed measured ones by 0.5 eV on average, and was about as often too wide as too narrow.", "r²SCAN+U can choose the wrong magnetic order, or give one to a crystal that really has none."], "values": {"formation_energy_eV_per_atom": -2.556, "energy_above_hull_meV_per_atom": 142, "band_gap_eV": 1.66, "gap_is_direct": false, "least_direct_gap_eV": 1.78, "density_g_per_cm3": 4.53, "volume_Å3_per_atom": 11.71, "magnetic_order": "antiferromagnetic", "kind_of_order_is_decided_in_this_method": true, "net_moment_μB_per_formula_unit": 0.0, "dimensions_of_bonding": 3, "is_polar": true, "nearest_neighbours_Å": {"Ti–O": 1.86, "Ge–O": 2.0, "Mn–O": 2.12}, "neighbours": {"Mn": "6 O (3 at 2.12 and 3 at 2.48 Å) [MnO₆ octahedron, uneven bonds, angles 68 to 99°]", "Ti1": "6 O (3 at 1.86 and 3 at 2.09 Å) [TiO₆ octahedron, uneven bonds, angles 83 to 103°]", "Ti2": "6 O (3 at 1.96 and 3 at 1.99 Å) [TiO₆ octahedron, angles 83 to 95°]", "Ge": "3 O at 2.00 Å [GeO₃ trigonal pyramid]", "O1": "2 Ti at 1.96 and 2.09 Å, 1 Ge at 2.00 Å and 1 Mn at 2.48 Å", "O2": "2 Ti at 1.86 and 1.99 Å and 1 Mn at 2.12 Å"}, "shortest_distances_of_other_pairs_Å": {"Ti–Ti": 2.96, "Mn–Ge": 3.15, "Mn–Ti": 3.25, "Ti–Ge": 3.4}, "lowest_mixture_of_other_formulas": [{"formula": "MnTiO3", "space_group": "R-3", "share_of_atoms": 0.5, "formation_energy_eV_per_atom": -2.84, "structure_is_from": "the Materials Project"}, {"formula": "TiO2", "space_group": "I4_1/amd", "share_of_atoms": 0.3, "formation_energy_eV_per_atom": -3.301, "structure_is_from": "the Materials Project"}, {"formula": "GeO2", "space_group": "P4_2/mnm", "share_of_atoms": 0.15, "formation_energy_eV_per_atom": -1.917, "structure_is_from": "the Materials Project"}, {"formula": "Ge", "share_of_atoms": 0.05}], "energy_above_that_mixture_meV_per_atom": 142}, "structure": {"cell": {"a": 5.102, "c": 15.577}, "sites": [["Mn", "3a", 0, 0, 0], ["Ti", "3a", 0, 0, 0.2087], ["Ti", "3a", 0, 0, 0.5208], ["Ge", "3a", 0, 0, 0.7392], ["O", "9b", 0.0104, 0.3666, 0.7883], ["O", "9b", 0.0209, 0.6817, 0.2606]], "relaxed_in": "r²SCAN+U (U = 1.7 eV on Mn and 1.4 eV on Ti)", "before_relaxation": {"source": "a calculated one, made by putting other elements into a structure from the Materials Project or the Crystallography Open Database and relaxing it with the learned potential PET-OMat", "space_group": "R3", "cell": {"a": 5.183, "c": 15.299}, "sites": [["Mn", "3a", 0, 0, 0], ["Ti", "3a", 0, 0, 0.2091], ["Ti", "3a", 0, 0, 0.5147], ["Ge", "3a", 0, 0, 0.7322], ["O", "9b", 0.0108, 0.3772, 0.7837], ["O", "9b", 0.0268, 0.686, 0.2613]]}}, "notes_on_the_results": {"notes": ["Through its 6 O, Mn shares a face with 1 Ti, and corners with 9 Ti and 3 Ge. Through its 6 O, Ti1 shares a face with 1 Mn, edges with 3 Ti, and corners with 3 Mn and 3 Ge. Through its 6 O, Ti2 shares edges with 3 Ti, and corners with 6 Mn and 3 Ge. Through its 3 O, Ge shares corners with 3 Mn and 6 Ti.", "The TiO₂ in the mixture lies 8 meV per atom below its usual form, which is in space group P4_2/mnm (COD 9001681).", "Occupations of the d shells' natural orbitals, out of 1 for each spin, with U = 1.7 eV on Mn and 1.4 eV on Ti: Mn, majority 1.00 × 2, 0.99, 0.98 × 2 and minority 0.08 × 2, 0.03, 0.02 × 2; Ti1, 0.29 × 2, 0.18 × 2, 0.17 in both spins; Ti2, 0.29 × 2, 0.17, 0.16 × 2 in both spins."]}, "run_times": {"relaxation_and_ground_state": ["r²SCAN+U single point, 5 runs (spin-polarised): from 8 s (10 atoms, 98 k-points, light settings) to 13 s (20 atoms, 49 k-points, light settings) on 4 vCPUs (AMD EPYC), summing to 52 s.", "r²SCAN+U single point, 4 runs (spin-polarised): from 9 s (20 atoms, 54 k-points, light settings) to 21 s (20 atoms, 200 k-points) on 16 vCPUs (AMD EPYC), summing to 53 s.", "r²SCAN+U relaxation (10 atoms, 98 k-points, spin-polarised, 9 steps): 10 s on 16 vCPUs (AMD EPYC).", "r²SCAN+U single point with band energies, 3 runs (20 atoms, 200 k-points, spin-polarised): from 36 s (bands at 45 k-points) to 57 s (bands at 145 k-points) on 16 vCPUs (AMD EPYC), summing to 2.4 min.", "Together these used 59 vCPU-minutes."]}}